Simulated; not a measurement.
{"material": "amorphous Si₄₂B₃₁Y₂₇ oxynitride with 48% N", "family": "silicate glasses and oxynitrides", "design": {"base": "Si", "second": "B", "second_percent": 31, "third": "Y", "third_percent": 27, "fourth": null, "fourth_percent": 0, "nitrogen": 48}, "nominal_atomic_percent": {"B": 13.03, "N": 27.82, "O": 30.14, "Si": 17.65, "Y": 11.35}, "method": "One cell of this glass, which learned potentials quenched from the melt and DFT then relaxed. One cell's values scatter about the glass's. Springs kept the hot anions from pairing. So fast a quench leaves more disorder than a real glass has, and the composition may really crystallise or unmix. VASP then calculated the cells in r²SCAN+rVV10 at one k-point, without spin. A cell counts as relaxed if no force is over 0.15 eV/Å. A learned potential proposes how the ions follow a strain or a field, and directions in which it slides are pinned. That can leave one cell's modulus a fifth too high. The moduli are Voigt's averages, an upper bound. Neighbours are counted within 1.32 times the cation's usual distance to its three nearest anions, and their means are over the cations. The mean bond length averages each kind of bond's median. The formation energy is from the elements' crystals and molecules, whose runs had their own cutoff and k-meshes, with no correction. The electrons' responses are plain r²SCAN's. The spectrum is of independent electrons on a finer mesh, with the empty bands raised by HSE06's shift. Tauc's line is fitted where α is 30,000 to 200,000 per cm, and no gap is given where it ends well below the cells' lowest transitions. The index is at 633 nm, from ε∞ in a finite field, with that spectrum's dispersion.", "check_against_measurements": {"summary": "Against measurements on dense films and bulk glasses of oxides and oxynitrides, this method's mean error, and its root-mean-square error in a change, were: density 1% low and 5% (45 cases); Young's modulus 18% low and 21% (29 cases); index 1% high and 3% (34 cases); dielectric constant κ 3% low and 37% (76 cases); Tauc gap 13% low and 23% (31 cases, and 1 with no value). Over amorphous materials of all sorts, they were 1% high and 2% for 50 bond lengths, and 1% high and 13% for 53 coordination numbers. No formation energy or thermal conductivity was compared.", "properties": {"density": {"bar": "met", "least_change_taken_as_resolved": "12%"}, "Young's modulus": {"bar": "missed, with an error in a change of 21% (23% among films), against a bar of 11% and 64% for predicting no change", "least_change_taken_as_resolved": "26%"}, "refractive index": {"bar": "missed, with an error in a change of 4.1% among films, against a bar of 3.5% and 19% for predicting no change", "least_change_taken_as_resolved": "7%"}, "dielectric constant κ": {"bar": "missed, with an error in a change of 37% (45% among films), against a bar of 15% and 90% for predicting no change", "least_change_taken_as_resolved": "57%"}, "Tauc gap": {"bar": "missed, with an error in a change of 23%, against a bar of 9% and 39% for predicting no change", "least_change_taken_as_resolved": "26%"}, "mean bond length": {"bar": "missed, with an error in a change of 2.7% among films, against a bar of 2% and 22% for predicting no change", "least_change_taken_as_resolved": "4%"}, "mean coordination number": {"bar": "missed, with an error in a change of 13% (15% among films), against a bar of 10% and 69% for predicting no change", "least_change_taken_as_resolved": "17%"}}}, "caution": "Some of these results are doubtful; see the notes after them.", "atoms_in_the_cell": {"B": 13, "N": 28, "O": 30, "Si": 18, "Y": 11}, "density_g_per_cm3": 3.588, "youngs_modulus_gpa": 142.986, "mean_coordination": 4.381, "mean_bond_length_angstrom": 1.919, "formation_energy_ev_per_atom": -2.201, "bulk_modulus_gpa": 108.87, "shear_modulus_gpa": 55.806, "failures": [], "structure_from_the_learned_potential": {"cubic_cell_side_angstrom": 10.515, "positions_angstrom": {"B": [[1.738, 2.813, 4.78], [3.423, 4.664, 0.897], [2.083, 4.747, 9.193], [8.912, 10.314, 3.872], [4.457, 4.159, 8.503], [7.547, 1.347, 5.245], [2.682, 9.256, 1.515], [10.141, 1.693, 8.242], [3.451, 7.111, 2.771], [9.724, 4.584, 3.27], [9.686, 8.471, 2.151], [3.452, 1.346, 3.438], [10.287, 3.633, 9.587]], "N": [[7.87, 1.568, 1.407], [7.274, 9.435, 0.624], [3.3, 8.114, 1.776], [9.503, 0.96, 7.233], [9.85, 10.468, 4.971], [0.79, 2.578, 5.842], [0.659, 4.541, 8.938], [6.502, 6.571, 0.907], [9.072, 7.461, 1.426], [2.193, 1.963, 3.734], [2.347, 6.641, 3.67], [3.229, 10.398, 8.872], [7.994, 9.167, 6.851], [2.275, 10.419, 0.991], [0.463, 4.708, 2.606], [4.845, 4.285, 0.828], [4.174, 0.22, 3.91], [2.475, 5.212, 0.02], [5.539, 5.192, 8.931], [6.727, 0.376, 8.865], [8.524, 2.386, 5.051], [6.705, 1.237, 6.352], [8.351, 7.362, 9.366], [3.027, 4.225, 2.251], [10.042, 3.352, 0.423], [9.105, 9.776, 2.571], [3.083, 4.473, 8.178], [0.231, 8.899, 7.279]], "O": [[6.106, 8.557, 2.948], [9.489, 4.9, 4.58], [4.205, 1.904, 2.287], [4.603, 6.39, 2.87], [5.708, 3.586, 3.466], [0.827, 1.432, 8.764], [9.471, 2.917, 8.564], [5.4, 9.423, 7.006], [9.232, 6.724, 6.905], [1.949, 9.233, 4.296], [1.41, 7.685, 10.03], [4.981, 0.289, 0.41], [5.251, 8.586, 9.552], [4.184, 8.187, 5.092], [6.737, 7.003, 7.137], [3.109, 10.255, 6.394], [7.566, 4.464, 7.079], [0.539, 8.196, 2.37], [2.937, 2.123, 10.261], [1.157, 6.208, 6.636], [8.573, 4.071, 2.557], [3.396, 7.831, 7.702], [2.229, 4.22, 4.801], [9.784, 10.507, 0.04], [7.42, 3.969, 0.082], [4.89, 2.896, 8.238], [6.942, 6.42, 3.874], [10.488, 7.62, 4.845], [7.557, 0.243, 4.225], [5.254, 5.229, 6.17]], "Si": [[3.398, 9.628, 4.885], [4.607, 3.509, 2.359], [6.121, 6.969, 2.562], [8.574, 0.056, 1.071], [1.169, 7.928, 3.815], [6.168, 5.059, 0.08], [1.933, 4.971, 3.343], [3.848, 9.404, 7.639], [7.783, 7.738, 0.376], [6.726, 10.356, 7.296], [8.486, 3.124, 1.152], [9.581, 9.899, 6.596], [0.146, 7.446, 6.47], [6.292, 5.454, 7.385], [6.072, 9.881, 10.016], [3.427, 0.58, 10.41], [8.139, 7.642, 7.782], [9.917, 1.599, 5.595]], "Y": [[5.979, 0.25, 2.478], [0.82, 9.645, 9.409], [10.111, 4.52, 6.738], [6.391, 8.231, 5.142], [3.533, 7.267, 9.889], [0.198, 6.119, 0.431], [1.486, 2.48, 1.498], [3.269, 6.179, 6.097], [7.289, 4.318, 4.64], [2.741, 2.01, 7.864], [7.103, 2.476, 8.3]]}}, "structure_relaxed_by_dft": {"cubic_cell_side_angstrom": 10.493, "positions_angstrom": {"B": [[1.768, 2.809, 4.797], [3.397, 4.621, 0.904], [2.044, 4.719, 9.162], [8.906, 10.342, 3.821], [4.412, 4.143, 8.48], [7.614, 1.414, 5.233], [2.639, 9.257, 1.539], [10.126, 1.658, 8.269], [3.444, 7.117, 2.75], [9.704, 4.582, 3.252], [9.676, 8.494, 2.131], [3.434, 1.325, 3.467], [10.239, 3.613, 9.547]], "N": [[7.818, 1.573, 1.333], [7.206, 9.389, 0.577], [3.312, 8.126, 1.756], [9.599, 0.899, 7.222], [9.836, 10.437, 4.933], [0.881, 2.526, 5.894], [0.612, 4.531, 8.884], [6.466, 6.576, 0.875], [9.057, 7.472, 1.422], [2.187, 1.971, 3.732], [2.335, 6.645, 3.636], [3.178, 10.389, 8.913], [8.004, 9.15, 6.832], [2.237, 10.435, 1.041], [0.477, 4.681, 2.607], [4.828, 4.248, 0.802], [4.166, 0.226, 3.987], [2.403, 5.139, 0.049], [5.522, 5.161, 8.894], [6.708, 0.408, 8.824], [8.629, 2.429, 5.081], [6.778, 1.293, 6.339], [8.333, 7.313, 9.331], [3.054, 4.227, 2.281], [10.001, 3.379, 0.418], [9.072, 9.801, 2.516], [3.058, 4.5, 8.158], [0.251, 8.816, 7.239]], "O": [[6.104, 8.551, 2.949], [9.457, 4.922, 4.552], [4.185, 1.868, 2.289], [4.594, 6.381, 2.841], [5.756, 3.504, 3.417], [0.828, 1.465, 8.842], [9.411, 2.867, 8.556], [5.436, 9.442, 6.948], [9.187, 6.681, 6.862], [1.952, 9.207, 4.382], [1.399, 7.647, 10.007], [4.961, 0.301, 0.417], [5.111, 8.703, 9.341], [4.185, 8.145, 5.112], [6.705, 6.994, 7.123], [3.154, 10.196, 6.503], [7.553, 4.452, 7.071], [0.553, 8.26, 2.373], [2.941, 2.157, 10.28], [1.139, 6.139, 6.592], [8.55, 4.059, 2.54], [3.405, 7.778, 7.73], [2.238, 4.221, 4.811], [9.696, 10.441, 10.433], [7.403, 3.985, 0.065], [4.83, 2.868, 8.217], [6.933, 6.395, 3.845], [10.447, 7.578, 4.803], [7.579, 0.353, 4.171], [5.257, 5.191, 6.125]], "Si": [[3.402, 9.606, 4.983], [4.612, 3.471, 2.34], [6.107, 6.961, 2.543], [8.508, 0.053, 1.0], [1.173, 7.934, 3.814], [6.132, 5.054, 0.064], [1.944, 4.968, 3.353], [3.968, 9.336, 7.796], [7.773, 7.717, 0.359], [6.758, 10.377, 7.247], [8.454, 3.127, 1.129], [9.605, 9.839, 6.553], [0.135, 7.376, 6.423], [6.272, 5.441, 7.358], [6.029, 9.903, 9.96], [3.391, 0.606, 10.437], [8.127, 7.621, 7.748], [9.981, 1.565, 5.608]], "Y": [[5.94, 0.258, 2.5], [0.827, 9.608, 9.349], [10.043, 4.46, 6.704], [6.36, 8.209, 5.137], [3.482, 7.184, 9.895], [0.173, 6.062, 0.432], [1.469, 2.498, 1.489], [3.26, 6.157, 6.115], [7.27, 4.319, 4.633], [2.713, 1.933, 7.812], [7.041, 2.529, 8.356]]}}, "notes_on_the_results": {"known_limit": "Over the 6 cells of amorphous Si₄₂B₃₁Y₂₇ oxynitride with 48% N, 7 of the 78 B atoms have only two neighbours. The learned potential's fast quench often leaves such atoms, so boron's coordination here, and the properties that depend on it, needn't be a real glass's."}, "run_times": ["melt and quench on the learned potential PET-MAD-S 1.6 (with VASP's single points, to correct its pressure), 6 runs (100 to 102 atoms): 3,353 to 6,913 s each on 4 vCPUs (AMD EPYC, Intel Xeon).", "r²SCAN+rVV10 relaxation in VASP, 6 runs (100 to 102 atoms): 439 to 975 s each on 16 vCPUs (AMD EPYC).", "r²SCAN response to a field in VASP, 4 runs (100 atoms): 870 to 2,085 s each on 16 vCPUs (AMD EPYC, Intel Xeon).", "r²SCAN+rVV10 force constants in VASP, 4 runs (100 atoms): 542 to 819 s each on 16 vCPUs (AMD EPYC).", "r²SCAN+rVV10 elastic constants in VASP, 6 runs (100 to 102 atoms): 599 to 1,004 s each on 16 vCPUs (AMD EPYC, Intel Xeon).", "HSE06 levels in VASP, 4 runs (100 atoms): 132 to 226 s each on 16 vCPUs (AMD EPYC).", "r²SCAN optical spectrum in VASP, 4 runs (100 atoms): 481 to 741 s each on 16 vCPUs (AMD EPYC, Intel Xeon).", "r²SCAN response to a field in VASP (again, by damped steps, as the Born charges had missed their sum rule) (100 atoms): 2,538 s on 16 vCPUs (AMD EPYC)."]}